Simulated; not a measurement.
{"step": "CH3CH* → CH3* + CH*", "face": "Mo(111)", "about": "Part of a network of reactions for the thermal atomic layer deposition of Mo on itself. The slab was cut from the crystal at rev-vdW-DF2's lattice (a = 3.149 Å), and is 9.7 Å thick, with its lowest 50% of atoms held. In rev-vdW-DF2 its surface energy is 8% above that of the lowest face that was tried, (110). In rev-vdW-DF2's tests of this slab with Cl, CO and an adatom, a finer k-mesh than the energies' moved an energy of adsorption by up to 0.03 eV (1.5%), a wider cell (where the site was the same) by 0.010 eV (0.6%), and more held layers by 0.06 eV (3.7%), where the percentages are of those energies' mean size.", "method": "Plane-wave PAW DFT in our DFT code. rev-vdW-DF2 made the structures and vibrations, from starts that learned potentials proposed, and r²SCAN+rVV10, optB88-vdW and RPBE are single points on those structures. optB88-vdW is close kin to rev-vdW-DF2, so their agreement shows little, and RPBE has no dispersion, so it binds large fragments too weakly. A star marks what is adsorbed. Each fragment is alone in its cell on a clean face, where a film that grows is crowded and rough. Energies are electronic, with no zero-point energy unless they say so. The slab is Mo84, with its lowest 42 atoms held, in a cell of 1.20 nm² by 27.5 Å, with a dipole correction. Its k-mesh is 2×2 shifted for structures and 3×3 shifted for energies, which are extrapolated from a Gaussian smearing of 0.2 eV. Each energy had a search for lower electronic states. rev-vdW-DF2's also tested for a magnet, and the other methods have spin only where it found one. Wavenumbers are with the slab held still, so by the reduced mass the stretch of a bond to one of its atoms is too low, by up to about half where that atom is much the lighter. Reactants and products are each at their lowest found, and apart, from runs that aren't among those timed here. Atoms count as bonded within 1.22 times the sum of their covalent radii plus 0.1 Å, and hollows of different stacking aren't told apart.", "search": "The learned potential PET-MAD began 18 scans and 40 guesses with the bonds half made, and refined the lowest, which it also tried at 24 other places. Another learned potential climbed from 32 copies of the lowest tops. DFT tried 2 of the lowest paths, and a lower one may exist. Moves between sites and conformers are taken to be faster than the step. One calculator jumped between all these structures, which is the likely cause of any warning on its trajectory's energy.", "known_errors": ["Against 15 barriers of small molecules on Ru, Rh, Ir and NiAl, derived from measurements (three are those of functionals that match molecular beams, one of them RPBE), the mean absolute error was 0.41 eV (46% of the mean size) in rev-vdW-DF2, 0.50 (55%) in r²SCAN+rVV10, 0.35 (39%) in optB88-vdW and 0.16 (18%) in RPBE. On average rev-vdW-DF2 put the 7 from the gas 0.56 eV (77%) too low, the 5 splittings on the surface 0.29 eV (31%) too low and the 3 recombinations 0.28 eV (22%) too high. In rev-vdW-DF2, 29 differences between them of over 0.2 eV (0.87 on average) were 58% off, and 86% had the right sign. So rev-vdW-DF2 missed our pass mark (0.2 eV and 25%, with differences under 50% off and 85% right in sign). RPBE met it. Trends between faces are barely tested. No measured case had a halogen, a precursor or a large ligand, or was on Mo or a silicide.", "A random 162 steps were searched again on PET-MAD alone, about three times as hard and from another seed. In rev-vdW-DF2 its top was over 0.1 eV lower (about 14% of a typical barrier) in 24, and that much higher in 11. Only 10 of the lower ones were converged saddles that lead to the products, and those were at most 0.5 eV lower.", "As a test of the program alone, VASP made r²SCAN+rVV10 single points on the same structures for 1099 steps of smaller fragments without spin. Its barriers differed from our DFT code's by a mean 0.004 eV (0.6% of their mean size), and by at most 0.03."], "outcome": "The top is a saddle that was converged on DFT's forces, with a negative curvature along its mode. DFT relaxations from its two sides gave the structures before and after it. Those could stop at 0.05 eV/Å, so either may be a shelf and no true minimum.", "top_above_the_reactants_eV": {"rev-vdW-DF2": 0.75, "r²SCAN+rVV10": 0.77, "optB88-vdW": 0.85, "RPBE": 0.93, "range": "0.18 eV, 22% of their mean size (0.10 eV without RPBE)"}, "reaction_energy_eV": {"rev-vdW-DF2": -0.57, "r²SCAN+rVV10": -0.7, "optB88-vdW": -0.49, "RPBE": -0.34, "range": "0.36 eV, 69% of their mean size (0.21 eV without RPBE)", "signs": "agree"}, "rates": {"about": "By transition-state theory, at kT/h over the highest in free energy of the top and the two sides, with no tunnelling, diffusion or count of equivalent paths. Where two fragments meet, a constant is per site, and is to be multiplied by both coverages. The adsorbate's atoms vibrate harmonically on a rigid slab, with imaginary modes and those under 50 cm⁻¹ raised to that, which understates the entropy of what is loosely bound.", "°C": [200, 300, 400], "forward": {"rev-vdW-DF2_zero_point_change_to_the_top_eV": -0.07, "rev-vdW-DF2_prefactor_over_the_top_at_300_°C_per_s": "1.8e+12", "log10_rate_constant_per_s": {"rev-vdW-DF2": [5.0, 6.3, 7.2], "r²SCAN+rVV10": [4.8, 6.1, 7.1], "optB88-vdW": [4.0, 5.5, 6.5], "RPBE": [3.1, 4.7, 5.9], "range": [1.9, 1.6, 1.3], "range_without_RPBE": [1.0, 0.8, 0.7]}}, "backward": {"rev-vdW-DF2_zero_point_change_to_the_top_eV": 0.03, "rev-vdW-DF2_prefactor_over_the_top_at_300_°C_per_s": "6.6e+12", "log10_rate_constant_per_s": {"rev-vdW-DF2": [-1.6, 0.9, 2.7], "r²SCAN+rVV10": [-3.2, -0.4, 1.5], "optB88-vdW": [-1.8, 0.8, 2.6], "RPBE": [-1.1, 1.4, 3.1], "range": [2.1, 1.8, 1.6], "range_without_RPBE": [1.6, 1.3, 1.2]}}}, "in_rev-vdW-DF2": {"apart": {"CH3CH*": "C to 3 Mo", "CH3*": "C to 3 Mo", "CH*": "C to 4 Mo"}, "along_the_path": {"before": {"eV_against_the_top_on_the_structures_mesh": -0.67, "parting_C1–C3_Å": 1.52, "bonded": "C to 3 Mo; C to 1 Mo"}, "top": {"eV_against_the_top_on_the_structures_mesh": 0.0, "parting_C1–C3_Å": 2.0, "bonded": "C to 4 Mo; H to 1 Mo; C to 1 Mo"}, "after": {"eV_against_the_top_on_the_structures_mesh": -1.38, "parting_C1–C3_Å": 3.97, "bonded": "C to 4 Mo; C to 2 Mo"}}, "at_the_top": {"bonds_to_the_slab_Å": {"C1–Mo(s)": [2.1, 2.16, 2.31, 2.33], "H2–Mo(s)": [2.16], "C3–Mo(s)": [2.26]}, "own_bonds_Å": {"C1–H2": 1.13, "C3–H4": 1.1, "C3–H5": 1.09, "C3–H6": 1.12}, "bader_charge_e": -0.99, "bader_charges_e": {"C1": -0.84, "H2": -0.01, "C3": -0.23, "H4": 0.03, "H5": 0.05, "H6": 0.01}, "work_function_eV": {"clean": 4.27, "with_it": 4.01}, "d_band_centre_of_the_bonded_atoms_when_clean_eV": -0.17, "largest_move_of_a_slab_atom_Å": 0.17, "wavenumbers_cm-1": "433i 112 179 225 341 421 489 581 654 754 1068 1145 1343 1400 2595 2791 2970 3065", "structure_Å": "C1 0.00 0.00 0.61; H2 -0.82 0.39 1.29; C3 1.24 0.14 2.18; H4 1.27 1.15 2.62; H5 0.56 -0.51 2.74; H6 2.24 -0.36 2.20; Mo(s) -0.42 1.04 -1.43; Mo(s) 0.45 -1.57 -0.71; Mo(s) -2.06 -0.85 0.04; Mo(s) 2.02 0.61 0.11"}}, "run_times": ["a search for a fragment's poses with the learned potential PET-MAD (90 atoms): 151 s on 16 vCPUs (AMD EPYC).", "a search for a step's saddles with the learned potential PET-MAD (90 atoms): 903 s on 16 vCPUs (Intel Xeon).", "rev-vdW-DF2 search for a saddle and its ends in our DFT code, with the learned potential PET-MAD choosing the steps (90 atoms): 1,193 s on 16 vCPUs (AMD EPYC).", "rev-vdW-DF2 relaxation of a slab in our DFT code (84 atoms): 71 s on 16 vCPUs (Intel Xeon).", "rev-vdW-DF2 single point on a slab in our DFT code, with a search for lower electronic states, 3 runs (84 to 90 atoms): 73 to 612 s each on 16 vCPUs (AMD EPYC, Intel Xeon).", "r²SCAN+rVV10 single point on a slab in our DFT code, with a search for lower electronic states, 2 runs (84 to 90 atoms): 220 to 747 s each on 16 vCPUs (AMD EPYC, Intel Xeon).", "optB88-vdW single point on a slab in our DFT code, with a search for lower electronic states, 2 runs (84 to 90 atoms): 70 to 86 s each on 16 vCPUs (AMD EPYC).", "RPBE single point on a slab in our DFT code, with a search for lower electronic states, 2 runs (84 to 90 atoms): 80 to 93 s each on 16 vCPUs (AMD EPYC).", "searches for saddles and their ends with a learned potential, and not DFT (90 atoms): 24 s on one shared H100.", "rev-vdW-DF2 force constants of an adsorbate by finite differences in our DFT code (90 atoms): 1,145 s on 16 vCPUs (Intel Xeon)."]}